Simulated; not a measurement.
{"material": "amorphous Co₅₂Fe₃₆B₁₂", "nominal_atomic_percent": {"B": 12.0, "Co": 52.0, "Fe": 36.0}, "how_its_cells_were_made": "The learned potential PET-OMat-S 1.0 cooled 4 melts of about 100 atoms (starting temperature 2600 to 2800 K) at 74 to 210 K/ps, with its pressure corrected to DFT's, to 45% of their starting temperature, and then to 300 K in a few ps. VASP, in r²SCAN at one k-point, with collinear spin from a ferromagnetic start, then relaxed each glass's atoms and volume at 0 K. So fast a quench leaves more disorder than a real glass has, and the composition may really crystallise or unmix.", "cell": "Number 4 of 4. One cell's values scatter about the glass's.", "atoms_in_the_cell": {"B": 12, "Co": 52, "Fe": 36}, "structure": {"method": "A learned potential's quench, relaxed in r²SCAN by VASP.", "cubic_cell_side_angstrom": 10.223, "positions_angstrom": {"B": [[7.71, 8.76, 9.32], [3.18, 3.65, 0.29], [3.26, 6.75, 0.11], [9.58, 1.57, 4.32], [4.76, 5.74, 7.63], [6.19, 2.49, 8.42], [1.28, 3.84, 6.91], [8.59, 5.68, 6.79], [6.6, 5.13, 1.24], [10.13, 4.38, 0.08], [4.62, 7.82, 4.12], [0.64, 7.35, 9.0]], "Co": [[1.55, 6.78, 3.37], [4.68, 9.88, 5.81], [3.75, 8.69, 0.25], [0.25, 0.05, 1.1], [1.29, 5.0, 5.21], [9.24, 10.04, 3.13], [6.9, 0.08, 2.15], [2.91, 5.36, 7.05], [2.57, 7.34, 8.42], [4.98, 7.26, 8.86], [4.03, 5.11, 9.44], [2.96, 5.38, 1.71], [9.76, 8.8, 9.78], [8.03, 6.13, 2.33], [5.97, 8.22, 2.62], [6.52, 10.14, 4.46], [9.59, 6.39, 0.15], [4.05, 1.47, 7.34], [0.13, 8.33, 4.75], [6.68, 6.12, 7.34], [9.99, 7.78, 2.27], [0.95, 2.61, 5.11], [4.99, 3.99, 1.35], [0.08, 0.87, 8.9], [6.32, 0.59, 9.0], [3.48, 7.71, 2.44], [0.34, 3.28, 8.64], [8.35, 4.2, 0.92], [0.33, 8.68, 7.33], [5.34, 2.33, 5.32], [0.36, 5.35, 1.96], [3.0, 1.32, 4.32], [8.36, 1.91, 2.54], [6.05, 8.83, 0.11], [1.55, 7.65, 0.73], [6.4, 4.35, 9.43], [1.84, 9.55, 9.26], [1.41, 3.41, 1.04], [6.55, 8.68, 7.47], [4.93, 3.76, 7.54], [0.84, 0.29, 5.17], [8.03, 8.08, 3.77], [2.7, 3.39, 8.39], [5.65, 1.87, 3.01], [0.89, 1.64, 2.82], [4.59, 2.49, 9.63], [2.02, 3.84, 3.36], [0.39, 5.81, 7.56], [4.33, 3.79, 3.68], [1.69, 7.19, 6.02], [8.16, 2.33, 8.79], [1.4, 9.29, 3.05]], "Fe": [[3.13, 3.34, 5.78], [8.06, 8.34, 1.24], [7.25, 3.69, 6.9], [2.46, 9.57, 6.83], [9.51, 4.05, 6.08], [1.64, 5.38, 9.69], [2.29, 1.59, 9.86], [3.41, 2.26, 1.98], [9.67, 6.13, 4.29], [6.27, 7.66, 5.22], [6.72, 1.04, 6.76], [8.21, 0.36, 0.18], [8.54, 9.98, 7.9], [6.9, 3.9, 3.0], [2.83, 8.67, 4.67], [9.33, 1.76, 6.7], [9.59, 3.78, 3.41], [7.58, 5.34, 4.91], [5.16, 6.61, 0.97], [8.76, 7.26, 8.28], [4.38, 9.97, 3.17], [4.4, 9.56, 8.37], [2.58, 0.01, 1.47], [7.17, 6.6, 9.89], [4.92, 0.58, 0.78], [1.63, 1.58, 7.19], [9.72, 2.26, 0.61], [5.57, 5.95, 3.23], [8.66, 4.74, 8.71], [7.69, 2.39, 4.81], [6.76, 2.39, 0.72], [5.3, 4.95, 5.56], [8.51, 7.64, 6.06], [3.39, 5.96, 4.46], [4.25, 7.52, 6.49], [8.63, 10.01, 5.46]]}}, "density": {"method": "The volume that VASP's r²SCAN gave after the learned potential's quench.", "known_error": "Against 31 measured amorphous metals it was 3% high on average, and its root-mean-square error in a change was 9%.", "g_per_cm3": 8.09}}